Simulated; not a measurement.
{"formula": "RbSnS4", "space_group": "P2_1/c", "property": "spin–orbit splittings at the band edges", "method": {"name": "r²SCAN with spin–orbit coupling", "program": "dft", "known_error": "In our tests on 11 semiconductors with no atom heavier than tellurium, r²SCAN's split-off energies were typically 5% under the measured ones (in Carrier and Wei, arXiv:cond-mat/0403409), while its gaps are usually too narrow, and its spin splittings have had only one test against measurement (Sakano et al., arXiv:1205.3005)."}, "notes": ["The bands, and so the gap, were made self-consistent with spin–orbit coupling, with no atom moved.", "The crystal has an inversion, which with time reversal keeps every level twofold, so no band's spins are split.", "Coordinates of k are in the reciprocal axes of the conventional cell.", "The remaining notes are on the crystal's structure and ground state.", "The gap in r²SCAN+rVV10 is typically 20 to 30% too narrow, by our tests."], "structure": {"cell": {"a": 9.762, "b": 10.014, "c": 14.787, "beta": 111.85}, "sites": [["Rb", "4e", 0.122, 0.2256, 0.0922], ["Rb", "4e", 0.353, 0.6319, 0.2044], ["Sn", "4e", 0.3098, 0.0002, 0.4046], ["Sn", "4e", 0.4892, 0.6747, 0.514], ["S", "4e", 0.0055, 0.6415, 0.6948], ["S", "4e", 0.0342, 0.6568, 0.2293], ["S", "4e", 0.048, 0.057, 0.4006], ["S", "4e", 0.2119, 0.567, 0.7216], ["S", "4e", 0.2471, 0.7252, 0.9614], ["S", "4e", 0.3445, 0.2298, 0.3357], ["S", "4e", 0.4133, 0.0364, 0.0812], ["S", "4e", 0.4368, 0.1028, 0.5752]], "relaxed_in": "r²SCAN+rVV10", "starting_structure": "a calculated one from the Materials Project"}, "values": {"r²SCAN_gap_without_the_coupling_eV": 1.77, "r²SCAN_gap_with_the_coupling_eV": 1.77, "valence_top_at": "zone-boundary point k = (0.5, 0, 0)", "conduction_bottom_at": "near k = (0.17, 0, 0.33)", "valence_spin_splitting_meV": 0, "valence_spin_splitting_coefficient_α_eV_Å": 0, "conduction_spin_splitting_meV": 0, "conduction_spin_splitting_coefficient_α_eV_Å": 0}, "measured": ["Measured on Rb2Sn2S8 (β, orthorhombic): band gap 2.14 eV.", "Measured on Rb2Sn2S8 (α, monoclinic): band gap 2.22 eV.", "Measured on Rb2Sn2S8 (β): band gap 2.14 eV (orthorhombic)."], "ground_state": {"method": "r²SCAN+rVV10", "program": "dft", "energy_above_hull_meV_per_atom": 0, "magnetic_order": "none"}, "notes_on_the_results": {"notes": ["Without the coupling, neither edge is a threefold level that lies clear of the other bands, so no split-off energy is given."]}, "run_times": {"this_property": ["r²SCAN single point, 2 runs (48 atoms): 13 s (12 k-points) and 22 s (36 k-points) on 16 vCPUs (AMD EPYC).", "r²SCAN single point with band energies, 2 runs (48 atoms, 12 k-points): 29 s (bands at 26 k-points) and 34 s (bands at 38 k-points) on 16 vCPUs (AMD EPYC).", "r²SCAN+SOC single point with band energies (48 atoms, 12 k-points, with a search for the band edges over many further k-points): 2.0 min on 16 vCPUs (AMD EPYC).", "Together these used 58 vCPU-minutes."]}}